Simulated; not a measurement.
{"formula": "SrZn2Ge2", "space_group": "C2/m", "property": "optical response and colour of a metal", "method": {"name": "r²SCAN", "program": "dft", "known_error": "In our tests on 21 metals, its reflectance near 633 nm missed the measured one by 4 percentage points in the median, but by 19 to 28 in copper, TiN and AuAl₂, and in an earlier test by 38 in VN."}, "notes": ["The spectrum is that of independent particles, without local fields or spin–orbit coupling. The free electrons' damping isn't calculated, but taken as 0.1 eV. The transitions between bands are smeared by 0.1 eV, and their lifetimes, which would smooth peaks and dips, are left out.", "A reflectance is a flat surface's at normal incidence, and the colour is that of its mirror reflection in daylight. They and ε are means over polarisations. The film is free-standing and has that mean ε, and the sunlight is AM1.5G. The sphere is far smaller than the wavelength, and a value for a range is a mean over photon energy.", "The lowest plasmon is taken as the first energy at which ε₁ rises through zero with an ε₂ under 2, or under 5 if that zero is sharp. The strongest peak of energy loss can lie far higher. Over 8 eV ε₁ often grazes zero, so the plasmon can be many eV wide, and another zero could have counted. Its energy hasn't been tested against measurement."], "values": {"unscreened_plasma_energy_of_free_electrons_eV": 1.74, "polarisation_of_plasmon_and_onset": "none, as they are those of the mean ε", "lowest_plasmon_eV": 13.84, "interband_onset_eV": null, "reflectance_percent": {"450 nm": 56, "550 nm": 53, "633 nm": 55, "650 nm": 55}, "permittivity_at_633_nm": {"ε1": 6.8, "ε2": 28}, "interband_ε2": {"0.5 eV": 14, "0.75 eV": 25, "1 eV": 33, "1.25 eV": 24, "1.5 eV": 28, "2 eV": 27, "3 eV": 22, "5 eV": 7.5}, "colour_CIELAB": {"L*": 78, "a*": 2, "b*": -2, "C*": 3}, "sunlight_absorbed_by_an_opaque_piece_percent": 45, "daylight_through_a_10_nm_film_percent": 18, "width_of_hyperbolic_range_eV": 0.0, "absorption_of_a_small_sphere_in_water_um2_per_um3": {"400 to 700 nm": 9.9, "700 to 1350 nm": 3.4}, "mean_interband_ε2_from_800_to_2500_nm": 26}, "structure": {"cell": {"a": 6.243, "b": 6.169, "c": 6.059, "beta": 119.88}, "sites": [["Sr", "2a", 0, 0, 0], ["Zn", "4h", 0, 0.2232, 0.5], ["Ge", "4i", 0.408, 0, 0.7568]], "relaxed_in": "r²SCAN", "starting_structure": "a calculated one from the Alexandria database"}, "ground_state": {"method": "r²SCAN", "program": "dft", "energy_above_hull_meV_per_atom": 0, "magnetic_order": "none"}, "notes_on_the_results": {"notes": ["The mean ε₁ first rises through zero at 0.24 eV, but with an ε₂ of 27 that is too damped to count as a plasmon. The lowest zero that is sharp, or has little loss, is the plasmon at 13.84 eV.", "Up to 8 eV, the mean ε₂ of the transitions between bands has local peaks of 33 at 1.0 eV and 31 at 1.7 eV. It is already over 1 at 0.3 eV, the lowest energy that is looked at, so no onset is given. A clear window, in which it stays under 1 just above the plasmon, is looked for only where the plasmon lies under 5 eV.", "At 633 nm, by axis, ε is 2.3 + 38i at 13° from c, 8.5 + 20i along b and 9.7 + 26i at 17° from a. Depending on the polarisation, the reflectance runs from 49 to 63%, a contrast of 14 points.", "The absorption of a small sphere of it in water has no strong, clear peak between 0.5 and 5 eV, but rises to 60 μm² per μm³ by 5 eV. The sphere's plasmon needs ε₁ near −3.5 and a small ε₂.", "From 2.05 eV to 2.96 eV, ε₁ is negative for one polarisation and positive for another. But to count as hyperbolic it has to be larger in size than ε₂ in both, and no such range is 0.05 eV wide. Within that stretch it comes nearest at 2.82 eV, where ε is −4.8 + 22i nearly perpendicular to the ab plane and 5.7 + 27i along b."]}, "run_times": {"this_property": ["r²SCAN single point with independent-particle optics (5 atoms, 576 k-points, 67 bands, k·p interpolation between the k-points): 3.5 min on 4 vCPUs (Intel Xeon)."]}}